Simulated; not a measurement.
{"formula": "Sr5FeTi4O15", "space_group": "C2/m", "property": "relaxed structure and formation energy", "method": {"name": "r²SCAN+U (U = 2.5 eV on Fe and 1.4 eV on Ti)", "program": "dft", "known_error": "On oxides and halides with a U in our tests, it missed measured formation enthalpies by 0.03 eV per atom and volumes by 1% on average. Its competing phases and elements may have used any of our builds. Put on one zero, their energies agreed within 0.13 meV per atom in nine of ten, but about one magnetic run in fifty ended in another state."}, "notes": ["A learned potential took the relaxation's first steps, and DFT finished it. No distortion of lower symmetry was looked for, except any that an order of spins or orbitals brings, so the crystal may be unstable against one.", "The hull is built from a list of measured and predicted phases of these elements, in the same method. Most of those were relaxed by a learned potential and then loosely by DFT, which in a few left the potential's cell as it was.", "The energies of the metals with a U, and of O₂, F₂ and Cl₂, each have a shift that is fitted to measured formation enthalpies.", "A label such as Sr1 counts that element's sites, in the structure's order.", "The formation energy is relative to fcc Sr (ferromagnetic in r²SCAN, unlike the real metal; the moments lower that metal by about 8 meV per Sr atom), Fe's fitted energy, Ti's fitted energy and O₂'s fitted energy.", "Our list of phases has no other structure of this formula, so none was compared.", "In our tests on oxides, the gap in r²SCAN with a U missed measured ones by 0.5 eV on average, and was about as often too wide as too narrow.", "r²SCAN+U can choose the wrong magnetic order, or give one to a crystal that really has none."], "caution": "Some of these results are doubtful; see the notes after them.", "values": {"formation_energy_eV_per_atom": -3.197, "energy_above_hull_meV_per_atom": 17, "band_gap_eV": 0.73, "density_g_per_cm3": 5.17, "volume_Å3_per_atom": 11.89, "magnetic_order": "antiferromagnetic", "kind_of_order_is_decided_in_this_method": true, "net_moment_μB_per_formula_unit": 0.0, "dimensions_of_bonding": 3, "is_polar": false, "nearest_neighbours_Å": {"Fe–O": 1.84, "Ti–O": 1.88, "Sr–O": 2.72}, "neighbours": {"Sr1, Sr2 and Sr3": "12 O at 2.72 to 2.82 Å [SrO₁₂ cuboctahedron]", "Fe": "6 O (2 at 1.84 and 4 at 1.99 Å) [FeO₆ octahedron]", "Ti1 and Ti2": "6 O at 1.88 to 2.07 Å [TiO₆ octahedron, uneven bonds]", "O1, O2, O4 and O6": "2 Ti at 1.88 to 1.99 Å (177 to 180° apart) and 4 Sr at 2.74 to 2.82 Å", "O3 and O5": "1 Fe at 1.84 to 1.99 Å, 1 Ti at 1.91 to 2.07 Å (Fe–O–Ti 178 to 179°) and 4 Sr at 2.72 to 2.77 Å"}, "shortest_distances_of_other_pairs_Å": {"Sr–Ti": 3.33, "Sr–Fe": 3.35, "Sr–Sr": 3.83, "Ti–Ti": 3.84, "Fe–Ti": 3.9}, "lowest_mixture_of_other_formulas": [{"formula": "SrTiO3", "space_group": "I4/mcm", "share_of_atoms": 0.8, "formation_energy_eV_per_atom": -3.459, "structure_is_from": "the Materials Project"}, {"formula": "SrFeO3", "space_group": "Pm-3m", "share_of_atoms": 0.2, "formation_energy_eV_per_atom": -2.236, "structure_is_from": "the Materials Project"}], "energy_above_that_mixture_meV_per_atom": 17}, "structure": {"cell": {"a": 16.477, "b": 5.535, "c": 6.76, "beta": 105.37}, "sites": [["Sr", "2a", 0, 0, 0], ["Sr", "4i", 0.1983, 0, 0.7963], ["Sr", "4i", 0.4014, 0, 0.5997], ["Fe", "2c", 0, 0, 0.5], ["Ti", "4i", 0.2012, 0, 0.296], ["Ti", "4i", 0.4018, 0, 0.1021], ["O", "2b", 0, 0.5, 0], ["O", "4f", 0.25, 0.25, 0.5], ["O", "4i", 0.0949, 0, 0.4053], ["O", "4i", 0.297, 0, 0.1944], ["O", "8j", 0.0518, 0.2528, 0.703], ["O", "8j", 0.1486, 0.2497, 0.1041]], "relaxed_in": "r²SCAN+U (U = 2.5 eV on Fe and 1.4 eV on Ti)", "before_relaxation": {"source": "a calculated one from the Alexandria database", "space_group": "C2/m", "cell": {"a": 16.651, "b": 5.537, "c": 6.798, "beta": 105.81}, "sites": [["Sr", "2a", 0, 0, 0], ["Sr", "4i", 0.1981, 0, 0.798], ["Sr", "4i", 0.4024, 0, 0.598], ["Fe", "2c", 0, 0, 0.5], ["Ti", "4i", 0.1992, 0, 0.3022], ["Ti", "4i", 0.3997, 0, 0.0998], ["O", "2b", 0, 0.5, 0], ["O", "4f", 0.25, 0.25, 0.5], ["O", "4i", 0.0987, 0, 0.399], ["O", "4i", 0.2992, 0, 0.2017], ["O", "8j", 0.0494, 0.2452, 0.6956], ["O", "8j", 0.1494, 0.2511, 0.0964]]}}, "notes_on_the_results": {"notes": ["Through their 12 O, Sr1 and Sr3 each share faces with 6 Sr, 2 Fe and 6 Ti, and corners with 12 Sr. Through its 12 O, Sr2 shares faces with 6 Sr, 1 Fe and 7 Ti, and corners with 12 Sr. Through its 6 O, Fe shares faces with 8 Sr, and corners with 6 Ti. Through its 6 O, Ti1 shares faces with 8 Sr, and corners with 1 Fe and 5 Ti (Ti–O–Ti 177 to 180°). Through its 6 O, Ti2 shares faces with 8 Sr, and corners with 2 Fe and 4 Ti (Ti–O–Ti 177 to 180°).", "Occupations of the d shells' natural orbitals, out of 1 for each spin, with U = 2.5 eV on Fe and 1.4 eV on Ti: Fe, majority 1.00, 0.99 × 3, 0.70 and minority 0.36, 0.29, 0.17 × 2, 0.13; Ti1, 0.29, 0.28, 0.18 × 3 in both spins; Ti2, 0.30, 0.28, 0.19, 0.18 × 2 in both spins.", "The electrons with a U may settle in several states, and this is the lowest that a search found in this cell.", "Whether the band gap is direct is left open, since the calculated cell, of 50 atoms, is nearly 10 copies of a smaller one, whose bands it folds together."]}, "run_times": {"relaxation_and_ground_state": ["The learned potential PET-OMat, first guess at the structure, which DFT may not use (25 atoms): 12 s on 4 vCPUs (AMD EPYC).", "r²SCAN+U single point, 16 runs (spin-polarised): from 11 s (25 atoms, 36 k-points) to 88 s (50 atoms, 72 k-points) on 16 vCPUs (AMD EPYC), summing to 7.5 min.", "r²SCAN+U single point (25 atoms, 72 k-points, light settings): 25 s on 4 vCPUs (AMD EPYC).", "r²SCAN+U search for the lowest filling of the orbitals, 2 runs (25 atoms, 9 k-points, spin-polarised, light settings): 74 s to 1.8 min each on 4 vCPUs (AMD EPYC).", "r²SCAN+U search for the lowest filling of the orbitals (50 atoms, 6 k-points, spin-polarised, light settings): 19 s on 16 vCPUs (AMD EPYC).", "r²SCAN+U relaxation, 2 runs (25 atoms, spin-polarised): 31 s (36 k-points, 7 steps) and 72 s (147 k-points, 11 steps) on 16 vCPUs (AMD EPYC).", "r²SCAN+U single point with band energies, 2 runs (50 atoms, 72 k-points, spin-polarised): 2.2 min (bands at 66 k-points) and 4.1 min (bands at 143 k-points) on 16 vCPUs (AMD EPYC).", "Together these used 4.5 vCPU-hours."]}}